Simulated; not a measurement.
{"formula": "Ba2NiPtO6", "space_group": "P-3m1", "property": "refractive index and optical absorption", "method": {"name": "r²SCAN+U by independent particles, moved to HSE06's gap, without excitons, local fields, phonons or spin–orbit coupling", "program": "dft"}, "notes": ["If p, d or f levels of Pt form a band edge, spin–orbit coupling mixes them, which can brighten a weak or forbidden transition, though not one that parity forbids.", "The onsets share the error of HSE06's gap. In our tests on eight compounds of Cr, Fe, Co or Ni without moments, HSE06's gap was always wider than the measured one, by 0.5 to 2.3 eV, about as much as it lay above plain r²SCAN's.", "The remaining notes are on the crystal's structure and ground state.", "In a compound of low-spin Fe, Co or Ni without moments, the gap in r²SCAN+U can be too wide as well as too narrow.", "With spin–orbit coupling a gap in r²SCAN+U is usually too narrow, so it needn't be nearer the real one than the gap without."], "caution": "Some of these results are doubtful; see the notes after them.", "values": {"refractive_index_at_long_wavelengths": 2.31, "electronic_permittivity": 5.34, "refractive_index_at_589_nm": 2.5, "refractive_index_at_589_nm_by_polarisation": {"across c": 2.4, "along c": 2.68}, "birefringence_at_long_wavelengths": 0.273, "birefringence_at_589_nm": 0.276, "abbe_number": null, "onset_of_direct_absorption_at_1_per_μm_eV": 2.53, "onset_above_band_gap_eV": 0.04, "onset_of_direct_absorption_at_10_per_μm_eV": 2.61, "direct_absorption_at_589_nm_per_μm": 0, "efficiency_of_an_ideal_solar_cell_0.5_μm_thick_by_direct_absorption_percent": 11.6}, "structure": {"cell": {"a": 5.672, "c": 5.134}, "sites": [["Ba", "2d", "1/3", "2/3", 0.2148], ["Ni", "1a", 0, 0, 0], ["Pt", "1b", 0, 0, 0.5], ["O", "6i", 0.1495, 0.8505, 0.7703]], "relaxed_in": "r²SCAN+U (U = 2.4 eV on Ni)", "starting_structure": "a calculated one from the Alexandria database"}, "ground_state": {"method": "r²SCAN+U", "program": "dft", "energy_above_hull_meV_per_atom": 14, "magnetic_order": "none"}, "notes_on_the_results": {"notes": ["The shift to HSE06's gap, of 1.14 eV, is probably set by d or f levels. It would then be false for the other transitions, and this spectrum far from the real one.", "Every transition is moved up by 1.14 eV, which makes the least direct gap 2.53 eV, as in HSE06. The band gap in HSE06 is 2.49 eV, and without phonons nothing is absorbed between the two.", "The transition across r²SCAN+U's least direct gap, at L, is weak: its Kane energy 2|p|²/m is 0.23 eV, as a mean over polarisations (0.31 across c and 0.05 along c). The first transition at that point whose mean Kane energy is 1 eV or more lies 1.78 eV higher. But absorption is strong just above that gap, so the transition across the least direct gap doesn't describe the edge.", "The polarisations' onsets lie close together: their spread, from where one reaches 1 per μm to where all do, is 0.03 eV.", "Up to 10 eV, the mean ε₂, smoothed by 0.1 eV, has peaks of 2.4 at 3.1 eV, 7.0 at 4.5 eV, 7.9 at 6.2 eV and 3.8 at 8.9 eV.", "The mean index rises by 0.4537 from 656 to 486 nm, for an Abbe number of 3.3, which doesn't count, since the crystal absorbs at or near those wavelengths.", "Sunlight (AM1.5G) offers 6.3 mA/cm² above the band gap of 2.49 eV, of which a film 500 nm thick on a mirror, with no reflection at its front, absorbs 5.8. With only the radiative loss of a perfect absorber with that gap, a film's efficiency would be 11.6%.", "If this gap lies between the filled and the empty d levels of Ni, HSE06 may overstate it, since in pyrite it sets such levels over 1 eV farther apart than GW does (Zhang and Jiang, 2021, Front. Chem. 9, 747972). The onsets would then be too high, and the index too low."], "on_the_method": {"known_error": "In our test on pyrite, in which so large a shift was set by d levels, this method put the edge of absorption over 1 eV too high."}}, "run_times": {"this_property": ["HSE06 single point with band energies (10 atoms, 150 k-points, bands at 5 k-points): 29 s on 16 vCPUs (AMD EPYC).", "r²SCAN+U single point with independent-particle optics (10 atoms, 384 k-points, 97 bands, k·p interpolation between the k-points): 49 s on 4 vCPUs (AMD EPYC).", "r²SCAN+U single point with independent-particle optics (10 atoms, 384 k-points, 1 k-point for the optics, 34 empty bands): 24 s on 4 vCPUs (AMD EPYC).", "Together these used 13 vCPU-minutes."]}}